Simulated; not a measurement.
{"formula": "As2Te2S", "space_group": "R-3m", "property": "band gap under pressure", "method": {"name": "r²SCAN+rVV10, from cells of slightly less and more volume with the shape and atoms relaxed, at 0 K", "program": "dft", "known_error": "In our tests of r²SCAN on nine mostly stiff crystals without moments, the gap's dE/d ln V was on average 1.0 eV from the measured one and its dE/dP 7 meV per GPa, though a soft crystal's error per GPa can be many times that."}, "notes": ["Its molecules, chains or layers are only weakly bound to one another, so the modulus, and any slope per GPa, is rough.", "The slopes leave out spin–orbit coupling, which can change them.", "The remaining notes are on the crystal's structure and ground state.", "Without spin–orbit coupling, a narrow gap in r²SCAN+rVV10 of a compound of Sb, Te, Hg or Tl can be too wide as well as too narrow.", "With spin–orbit coupling a gap in r²SCAN+rVV10 is usually too narrow, so it needn't be nearer the real one than the gap without."], "structure": {"cell": {"a": 3.903, "c": 29.137}, "sites": [["As", "6c", 0, 0, 0.3868], ["Te", "6c", 0, 0, 0.224], ["S", "3a", 0, 0, 0]], "relaxed_in": "r²SCAN+rVV10", "starting_structure": "a calculated one from the Alexandria database"}, "values": {"gap_slope_with_pressure_meV_per_GPa": null, "gap_slope_with_log_volume_eV": null, "least_direct_gap_slope_with_log_volume_eV": 3.45, "hydrostatic_bulk_modulus_GPa": 31.7}, "ground_state": {"method": "r²SCAN+rVV10", "program": "dft", "energy_above_hull_meV_per_atom": 31, "band_gap_eV": 0.76, "band_gap_with_spin_orbit_eV": 0.58, "magnetic_order": "none"}, "notes_on_the_results": {"notes": ["With 2% less and more volume (steps of 0.02 in ln V), and the shape and atoms relaxed, the pressure changes by +0.71 and −0.56 GPa, which is a bulk modulus of 31.7 GPa. Each 1% of volume changes a by 0.14% and c by 0.71%.", "The r²SCAN+rVV10 gap changes by −26 meV when squeezed and by +10 meV when stretched. Those make no single slope, as the top of the valence bands moves to another k-point when squeezed. The squeezed side alone gives a dE/d ln V of 1.30 eV and the stretched side 0.50, and neither counts as a result.", "The least direct gap changes by −71 meV when squeezed and by +67 meV when stretched, so its dE/d ln V is 3.45 eV and its dE/dP is −109.0 meV per GPa."]}, "run_times": {"this_property": ["r²SCAN+rVV10 relaxation in a fixed cell, 7 runs (5 atoms, 432 k-points): from 4 s (1 step) to 9 s (4 steps) on 16 vCPUs (AMD EPYC), summing to 45 s.", "r²SCAN+rVV10 single point with band energies, 3 runs (5 atoms, 242 k-points): from 8 s (bands at 41 k-points) to 9 s (bands at 40 k-points) on 4 vCPUs (AMD EPYC), summing to 25 s.", "Together these used 14 vCPU-minutes."]}}